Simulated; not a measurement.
{"formula": "Ni8Ir", "space_group": "I4/mmm", "property": "surface energy and work function", "of": {"face": "(3 0 1)", "termination": "Ni8Ir, with Ni8Ir at 2.04 Å beneath it as cut"}, "method": {"name": "r²SCAN on a slab", "program": "dft", "known_error": "In our r²SCAN tests on four faces of Fe and Ni, work functions were 0.25 to 1.0 eV too low, and Fe's mean surface energy matched measurement; other magnets' are untested."}, "notes": ["The slab was started in the crystal's magnetic order, and no other was tried at the face.", "The surface stress is rough: in our test on one face of a metal, it went from 0.8 to 1.9 N/m with the mesh and the thickness.", "The moments are sizes, for each element's outermost atoms, however deep those lie. Each is within a sphere whose radius is about 0.4 of its atom's shortest bond, so a change in that bond at the face changes the value by that alone.", "The cut breaks 43.1 Ni–Ni (2.45 to 2.52 Å) and 12.3 Ni–Ir (2.51 Å) bonds per nm², for the two new faces together.", "The slab is bare and stoichiometric. A learned potential (PET-OMat) chose its cut and starting positions, from which r²SCAN relaxed it. A reconstruction may have been missed, and no other thickness was tried.", "The values leave out spin–orbit coupling.", "The remaining notes are on the crystal's structure and ground state.", "The magnetic orders were compared without spin–orbit coupling, which is strong on Ir, and can change which is lowest.", "r²SCAN can give a metal moments that are too large, or that the real one lacks, and can choose the wrong order."], "values": {"surface_energy_J_per_m2": 2.12, "work_function_eV": 5.0, "tensile_surface_stress_averaged_over_directions_N_per_m": 2.5, "outer_atoms_move_out_from_slab_middle_A": {"Ni": -0.04, "Ir": -0.02}, "moment_within_spheres_of_topmost_atoms_μB": {"Ni": 0.89, "Ir": 0.85}, "their_moment_within_spheres_in_the_crystal_μB": {"Ni": 0.85, "Ir": 0.9}}, "structure": {"cell": {"a": 7.481, "c": 3.551}, "sites": [["Ni", "8h", 0.3318, 0.3318, 0], ["Ni", "8i", 0.3359, 0, 0], ["Ir", "2a", 0, 0, 0]], "relaxed_in": "r²SCAN", "starting_structure": "a calculated one from the Alexandria database", "slab": {"atoms": 54, "thickness_A": 12.2, "surface_cell": {"a": 7.48, "b": 7.51, "gamma": 60.1}}}, "ground_state": {"method": "r²SCAN", "program": "dft", "energy_above_hull_meV_per_atom": 10, "magnetic_order": "ferromagnetic"}, "run_times": {"this_property": ["The learned potential PET-OMat, first guess at the structure, which DFT may not use (9 atoms): 10 s on 4 vCPUs (AMD EPYC).", "The learned potential PET-OMat, screening and relaxations of candidate slabs, 3 runs (at most 96 atoms): from 38 s (1 face) to 79 s (13 faces) on 16 vCPUs, summing to 2.8 min.", "r²SCAN relaxation in a fixed cell, 2 runs (spin-polarised, cell with vacuum, 4 steps): 43 s (27 atoms, 55 k-points) and 2.4 min (54 atoms, 25 k-points) on 16 vCPUs (Intel Xeon).", "r²SCAN relaxation in a fixed cell (18 atoms, 121 k-points, spin-polarised, cell with vacuum, 4 steps): 5 s on one H100 GPU.", "r²SCAN single point, 3 runs (spin-polarised, cell with vacuum): from 47 s (18 atoms, 256 k-points) to 5.7 min (54 atoms, 64 k-points) on 16 vCPUs, summing to 12 min.", "r²SCAN single point, 3 runs (9 atoms, spin-polarised): from 2.8 min (3,328 k-points) to 3.6 min (2,304 k-points) on 4 vCPUs, summing to 9.5 min.", "Together these used 5.4 vCPU-hours and 5 s of an H100.", "These runs were for 3 cuts of its faces together."]}}